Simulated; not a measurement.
{"formula": "Sc2AgAl2", "space_group": "C2/m", "property": "optical response and colour of a metal", "method": {"name": "r²SCAN", "program": "dft", "known_error": "In our tests on 21 metals, its reflectance near 633 nm missed the measured one by 4 percentage points in the median, but by 19 to 28 in copper, TiN and AuAl₂, and in an earlier test by 38 in VN."}, "notes": ["The spectrum is that of independent particles, without local fields or spin–orbit coupling. The free electrons' damping isn't calculated, but taken as 0.1 eV. The transitions between bands are smeared by 0.1 eV, and their lifetimes, which would smooth peaks and dips, are left out.", "A reflectance is a flat surface's at normal incidence, and the colour is that of its mirror reflection in daylight. They and ε are means over polarisations. The film is free-standing and has that mean ε, and the sunlight is AM1.5G. The sphere is far smaller than the wavelength, and a value for a range is a mean over photon energy.", "r²SCAN puts the filled d bands of Ag too high, so any transitions from them begin too low, in a true metal by some tenths of an eV.", "The lowest plasmon is taken as the first energy at which ε₁ rises through zero with an ε₂ under 2, or under 5 if that zero is sharp. The strongest peak of energy loss can lie far higher. Over 8 eV ε₁ often grazes zero, so the plasmon can be many eV wide, and another zero could have counted. Its energy hasn't been tested against measurement."], "structure": {"cell": {"a": 10.204, "b": 4.467, "c": 9.358, "beta": 112.48}, "sites": [["Sc", "4i", 0.0272, 0, 0.3413], ["Sc", "4i", 0.1658, 0, 0.0838], ["Ag", "4i", 0.2704, 0, 0.6589], ["Al", "4i", 0.3665, 0, 0.4096], ["Al", "4i", 0.4716, 0, 0.1301]], "relaxed_in": "r²SCAN", "starting_structure": "a calculated one from the Alexandria database"}, "values": {"unscreened_plasma_energy_of_free_electrons_eV": 2.84, "least_unscreened_plasma_energy_over_polarisations_eV": 2.52, "polarisation_of_plasmon_and_onset": "in the direction in which the crystal conducts best", "lowest_plasmon_eV": 13.19, "interband_onset_eV": null, "reflectance_percent": {"450 nm": 42, "550 nm": 48, "633 nm": 56, "650 nm": 57}, "permittivity_at_633_nm": {"ε1": -4.8, "ε2": 13}, "interband_ε2": {"0.5 eV": 85, "0.75 eV": 49, "1 eV": 37, "1.25 eV": 28, "1.5 eV": 20, "2 eV": 12, "3 eV": 9.0, "5 eV": 10}, "plasmonic_quality_−ε1/ε2_at_633_nm": 0.38, "colour_CIELAB": {"L*": 76, "a*": 2, "b*": 8, "C*": 8}, "sunlight_absorbed_by_an_opaque_piece_percent": 42, "daylight_through_a_10_nm_film_percent": 37, "width_of_hyperbolic_range_eV": 0.0, "absorption_of_a_small_sphere_in_water_um2_per_um3": {"400 to 700 nm": 23, "700 to 1350 nm": 5.5}, "mean_interband_ε2_from_800_to_2500_nm": 40}, "ground_state": {"method": "r²SCAN", "program": "dft", "energy_above_hull_meV_per_atom": 60, "magnetic_order": "none"}, "notes_on_the_results": {"notes": ["The free electrons' plasma energy is 2.84 eV (3.3 at 19° from c, 2.6 at 42° from a and 2.5 along b). The plasmon is given for light polarised in the direction in which the crystal conducts best. That polarisation's ε₁ first rises through zero at 3.61 eV, but with an ε₂ of 6.6 that is too damped to count as a plasmon. The lowest zero that is sharp, or has little loss, is the plasmon at 13.19 eV.", "For light polarised in the direction in which the crystal conducts best, the ε₂ of the transitions between bands is already over 1 at 0.3 eV, the lowest energy that is looked at, so no onset is given. A clear window, in which it stays under 1 just above the plasmon, is looked for only where the plasmon lies under 5 eV.", "At 633 nm, by axis, ε is −8.5 + 12i at 25° from c, −4.8 + 13i at 48° from a and −1.1 + 14i along b. Depending on the polarisation, the reflectance runs from 49 to 63%, a contrast of 14 points.", "The absorption of a small sphere of it in water has no strong, clear peak between 0.5 and 5 eV, but rises to 51 μm² per μm³ by 5 eV. The sphere's plasmon needs ε₁ near −3.5 and a small ε₂.", "From 2.09 eV to 3.61 eV, ε₁ is negative for one polarisation and positive for another, and that is the widest of several such stretches. But to count as hyperbolic it has to be larger in size than ε₂ in both, and no such range is 0.05 eV wide. Within that stretch it comes nearest at 2.32 eV, where ε is −5.4 + 9.7i at 30° from c and 2.0 + 13i along b."]}, "run_times": {"this_property": ["r²SCAN single point with independent-particle optics (10 atoms, 288 k-points, 144-point k-mesh for the optics, 125 bands, k·p interpolation between the k-points): 2.7 min on 4 vCPUs (Intel Xeon)."]}}